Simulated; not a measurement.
{"formula": "CdZnGe2P4", "space_group": "I-4", "property": "point defect", "of": {"defect": "In on Cd's site"}, "method": {"name": "r²SCAN supercell at one k-point, searched from several starting structures in PBEsol, corrected for its size, and set against HSE06's band edges", "program": "VASP 6.6.1, with our DFT code for the band edges and the permittivity, and pydefect 0.10.1 for the correction", "known_error": "Twenty donors' levels were 0.15 eV from measured ones on average, but the seven deeper than 0.1 eV were 0.4 off and the worst 1.4; formation energies were 0.5 eV off for Schottky and Frenkel pairs, nearly all in halides, and a like calculation of neutral oxygen vacancies was 0.8 eV off."}, "notes": ["Charges from +1 to −1 were calculated, in a supercell of 48 atoms whose images lie 10.4 Å apart. There, at one mean-value k-point, away from Γ, VASP relaxed seven defect structures with PBEsol, and then, with r²SCAN, the best at each charge that the defect held. A relaxation stops, often at its first step in the second functional, once it is predicted to gain under 4 meV more in the first or 8 meV in the second, and that gain is counted. One that runs out of steps may have up to 50 meV left. The size correction (after Kumagai and Oba) uses a static permittivity of 12.8 to 12.9 by axis.", "Only the nearest neighbours are listed, so longer bonds may be left out.", "The remaining notes are on the crystal's structure and ground state.", "The gap in r²SCAN is typically 20 to 30% too narrow, by our tests."], "caution": "Some of these results are doubtful; see the notes after them.", "structure": {"cell": {"a": 5.594, "c": 10.817}, "sites": [["Cd", "2a", 0, 0, 0], ["Zn", "2c", 0, 0.5, 0.25], ["Ge", "2b", 0, 0, 0.5], ["Ge", "2d", 0, 0.5, 0.75], ["P", "8g", 0.2311, 0.2379, 0.6302]], "relaxed_in": "r²SCAN", "starting_structure": "a calculated one from the Open Quantum Materials Database"}, "values": {"host_band_gap_eV": 1.84, "stable_charges": [1, 0], "transition_levels": [{"charges": "+1/0", "above_valence_band_eV": 1.82, "below_conduction_band_eV": 0.02, "kind": "shallow donor"}], "formation_energy_with_fermi_level_at_valence_band_top_eV": {"+1": -0.78, "0": 1.04}, "formation_energy_with_fermi_level_in_mid_gap_eV": 0.14, "growth_for_these_energies": {"favours_the_defect": "most", "chemical_potentials_from_elements_at_0_K_eV": {"In": -0.76, "Cd": -0.63}, "in_equilibrium_with": ["the phases into which the crystal would decompose, in its place", "solid CdGeP₂ from the Materials Project", "solid GeP from the Materials Project", "solid InP from the Materials Project"]}}, "ground_state": {"method": "r²SCAN", "program": "our DFT code", "energy_above_hull_meV_per_atom": 12, "magnetic_order": "none"}, "notes_on_the_results": {"notes": ["Aligned by the mean electrostatic potential, HSE06's valence-band top lies 0.27 eV below r²SCAN's, and its conduction-band bottom 0.19 eV above r²SCAN's, whose gap is 1.38 eV with the supercell's settings. Unless it is said below, a deep level stays put while those edges move, so its depth changes by that edge's shift.", "The level (+1/0) is shallow: no deeper state of its electron was found by a search that began in PBEsol, and a hydrogen-like model with a calculated band mass of 0.26 free-electron masses binds it by roughly 0.021 eV.", "At a charge of +1, it has 4 P at 2.52 Å, where Cd had 4 P at 2.53 Å.", "These energies put the crystal 12 meV per atom above its competing phases of other formulas, which is within the functional's error, so it is taken as level with them, which narrows the chemical potentials' range or fixes them.", "At a charge of −1 the extra electrons spread widely from each of the search's usual starting structures that settled in PBEsol, whose conduction band lies too low. So two distorted starting structures were relaxed again at a k-point where that band lies 0.14 eV higher. None gave a settled structure with those electrons localised in the gap. A DX centre isn't ruled out.", "With the Fermi level at the valence-band top, the formation energy is 3.55 eV at a charge of −1. By these runs that charge is never stable, and in a larger cell the defect may not keep it.", "With the Fermi level less than 0.78 eV above the valence-band top its energy is below zero, so it would form until it had pushed the Fermi level back."]}, "run_times": {"this_property": ["Our DFT code, r²SCAN single point (8 atoms, 4×4×4 k-mesh): 5 s on 4 vCPUs (Intel Xeon 6975P-C).", "Our DFT code, HSE06 single point with band energies (8 atoms, 5×5×5 k-mesh, bands at 2 k-points): 71 s on 16 vCPUs (AMD EPYC).", "Our DFT code, r²SCAN single point with band energies (8 atoms, 128 k-points, bands at 4 k-points): 6 s on 4 vCPUs (AMD EPYC).", "Our DFT code, r²SCAN DFPT Γ-point phonons, permittivity and Born charges with their ground state (8 atoms, 128 k-points, 9×9×9 k-mesh for the density and further k-points of its own for the field's response): 1.7 min on 16 vCPUs (AMD EPYC).", "pydefect, finite-size charge corrections, 8 runs: 2 to 4 s each on 4 vCPUs (AMD EPYC), summing to 24 s.", "Its runs, timed or not, include those on the perfect crystal, and any on an element, but not those behind its hull of competing phases."]}}